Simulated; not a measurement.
{"formula": "BaAgSeF", "space_group": "P4/nmm", "property": "point defect", "of": {"defect": "Mn on Ag's site"}, "method": {"name": "r²SCAN supercell at one k-point, searched from several starting structures in PBEsol, relaxed in VASP, given its energies by single points in our DFT code, corrected for its size, and set against HSE06's band edges", "program": "VASP 6.6.1 for the supercells' structures, with our DFT code for their energies, our DFT code for the band edges and the permittivity, and pydefect 0.10.1 for the correction", "known_error": "Twenty-nine levels of Ti to Cu, nearly all in tetrahedral semiconductors, were 0.2 eV from measured ones on average, but both in gaps of over 3.5 eV were 0.8 too high; formation energies were 0.5 eV off for Schottky and Frenkel pairs, nearly all in halides, and a like calculation of neutral oxygen vacancies was 0.8 eV off. All those tests but the oxygen vacancies' had VASP's energies for the supercells, and not our DFT code's. The cells weren't relaxed again in our DFT code, which would usually change the energies only slightly."}, "notes": ["Charges from +4 to 0 were calculated, in a supercell of 48 atoms whose images lie 9.7 Å apart. There, at one mean-value k-point, away from Γ, VASP relaxed 27 defect structures with PBEsol, and then, with r²SCAN, the best at each charge that the defect held. A relaxation stops, often at its first step in the second functional, once it is predicted to gain under 4 meV more in the first or 8 meV in the second, and that gain is counted. One that runs out of steps may have up to 50 meV left. The size correction (after Kumagai and Oba) uses a static permittivity of 12.7 to 14.8 by axis.", "Where Mn has a partly filled d or f shell, its levels are less sure, since r²SCAN misplaces such a shell.", "Only the nearest neighbours are listed, so longer bonds may be left out.", "The remaining notes are on the crystal's structure and ground state.", "r²SCAN puts Cu's and Ag's filled d levels too high, so such a compound's gap is typically 0.6 to 1.1 eV too narrow, and can close."], "caution": "Some of these results are doubtful; see the notes after them.", "values": {"host_band_gap_eV": 2.27, "stable_charges": [1, 0], "further_charges_may_be_stable": true, "transition_levels": [{"charges": "+1/0", "above_valence_band_eV": null, "below_conduction_band_eV": null}], "formation_energy_with_fermi_level_at_valence_band_top_eV": {"+1": -0.95, "0": null}, "formation_energy_with_fermi_level_in_mid_gap_eV": 0.18, "growth_for_these_energies": {"favours_the_defect": "most", "chemical_potentials_from_elements_at_0_K_eV": {"Mn": -1.06, "Ag": 0.0}, "in_equilibrium_with": ["elemental Ag", "solid BaF₂ from the Materials Project", "solid MnSe from the Materials Project", "solid Ba₂MnSe₃ from the Materials Project"]}, "unpaired_electrons": {"+1": 5}}, "structure": {"origin_choice": 2, "cell": {"a": 4.354, "c": 9.489}, "sites": [["Ag", "2a", 0.75, 0.25, 0], ["Ba", "2c", 0.25, 0.25, 0.3411], ["Se", "2c", 0.25, 0.25, 0.8185], ["F", "2b", 0.75, 0.25, 0.5]], "relaxed_in": "r²SCAN", "starting_structure": "a calculated one from the Materials Project"}, "ground_state": {"method": "r²SCAN", "program": "our DFT code", "energy_above_hull_meV_per_atom": 0, "magnetic_order": "none"}, "notes_on_the_results": {"notes": ["Aligned by the mean electrostatic potential, HSE06's valence-band top lies 0.39 eV below r²SCAN's, and its conduction-band bottom 0.17 eV above r²SCAN's, whose gap is 1.71 eV with the supercell's settings. Unless it is said below, a deep level stays put while those edges move, so its depth changes by that edge's shift.", "The formation energies and levels are from single points in our DFT code with r²SCAN, at the same k-point, on the structures that VASP relaxed: the perfect cell's and the defect's at charges of +1 and 0. The elements' energies are our DFT code's too, as the chemical potentials are. The structures, the spins, the orbitals that decide which states count and the band masses are VASP's. So are r²SCAN's own gap and band edges above. Any other structure's energy is VASP's, plus the two codes' difference at the nearest of those charges.", "The level (+1/0) isn't given: a further electron may well be held like the one before it, but this method can't show how deeply. It isn't known whether the defect can turn negative.", "At a charge of +1, with five unpaired electrons and 95% of the atoms' spin on one Mn, it has 4 Se at 2.58 Å and 4 Ag at 3.17 Å, where Ag had 4 Se at 2.78 Å and 4 Ag at 3.08 Å.", "These further numbers aren't settled. By r²SCAN's own states, at +4, +3, +2, +1 and 0, (+1/0) lies 0.22 eV inside the conduction band.", "These numbers aren't settled, and are only for information. With the Fermi level at the valence-band top, the formation energy came out at 1.29 eV or less at a charge of 0. A bound isn't a run's energy, but that of the next charge with a weakly bound carrier added.", "F₂ is taken as no richer than at 1000 K and 1 bar, and all else is at 0 K. With the Fermi level less than 0.95 eV above the valence-band top its energy is below zero, so it would form until it had pushed the Fermi level back."]}, "run_times": {"this_property": ["Our DFT code, r²SCAN single point (8 atoms, 64 k-points): 11 s on 4 vCPUs (AMD EPYC).", "Our DFT code, HSE06 single point (8 atoms, 64 k-points): 13 s on 16 vCPUs (AMD EPYC).", "Our DFT code, r²SCAN single point with band energies (8 atoms, 147 k-points, bands at 4 k-points): 11 s on 4 vCPUs (AMD EPYC).", "Our DFT code, r²SCAN DFPT Γ-point phonons, permittivity and Born charges with their ground state (8 atoms, 72 k-points, further k-points of its own for the field's response): 31 s on 16 vCPUs (AMD EPYC).", "pydefect, finite-size charge corrections, 26 runs: 2 to 3 s each on 4 vCPUs, summing to 62 s.", "Our DFT code, r²SCAN single point, 3 runs (48 atoms, 1 k-point): from 35 s to 2.2 min (spin-polarised) on 4 vCPUs (Intel Xeon), summing to 4.0 min.", "Its runs, timed or not, include those on the perfect crystal, and any on an element, but not those behind its hull of competing phases."]}}